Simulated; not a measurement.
{"kind": "a ferroelectric domain wall's energy and its barrier to moving", "material": "Hf₀.₅Zr₀.₅O₂ (ordered, in planes that alternate along c)", "phase": "the polar orthorhombic phase (Pca2₁), with its long axis a, its polar and spacer layers of oxygen stacked along b, and its polar axis c. Its non-polar parent is taken as the cubic fluorite", "condition": "on its own relaxed lattice", "wall": "180° wall on (100), with the tetragonal pattern reversed and the polar layers shifted by half a cell", "domains": "B is A under the operation (−a,−b,−c) about a cation's site of the cubic fluorite. The tetragonal pattern is the oxygen columns' alternating shift along a.", "route": "As the wall moves, each oxygen stays within its own tetrahedron of cations.", "method": "Plane-wave PAW DFT at 0 K, with no applied field and no zero-point energy, in our DFT code, whose builds are named with the runs below. The main method is r²SCAN+rVV10, on whose forces the structures were relaxed. The periodic cell has 120 sites and two walls, and is 53 Å long. Its first two vectors are the single domain's, and its third was free. The two domains were joined at a plane and relaxed. After a first, narrower search, the learned potential PET-MAD relaxed 180 shaken or shifted copies of one wall, in 2 rounds that each began from the lowest form so far. DFT relaxed 5 forms, that of the first search included, each with the second wall made an image of the first, and the wall's energy is half of the cell's excess. A form was barred if it changed the middle of a domain, moved the wall, left over 11.5 Å with no polar row or reversed the polarisation more than once. The step is a climbing elastic band of 15 images, on which one wall moves by 2.63 Å to its next like place, everywhere at once. PET-MAD relaxed 12 starting paths, and DFT 1 of them, with steps that the potential proposed. For those starts and steps, a rough term for long-range electric fields was added to the potential. r²SCAN and PBEsol each relaxed the main method's form again, on its own relaxed crystal's lattice, and its band too if that form lasted. The values in LDA and HSE06 are single points on the main method's structures, stretched to each one's own lattice, which tend to agree better than separate relaxations would. Our DFT code's energies are on a 4×4×1 k-mesh through Γ, where the relaxations had it shifted, at a cutoff of 540 eV (510 in HSE06). Its search for lower electronic states was on for each of those points, which were closed shells, without spin. A real wall moves far more easily, by small nuclei and with the help of heat.", "numerical_checks": "In a few early wurtzites and PbTiO₃, VASP's wall energies and barriers on the same structures lay within 3% of these. In 19 walls a search three times as wide changed no energy by over 0.1%, and lowered no barrier by over 3.4 mJ/m² (7%). In short cells of 17 wurtzites and PbTiO₃ the RPA's wall energies lay 3 to 14% over r²SCAN's, and its barriers within 9%. In AgI, CuI and CuBr its energies were 25 to 290% higher, and its barriers up to 41%. In nine fluorites its energies lay within 3%, but for the Pbca wall's, which were about 10 mJ/m² (35 to 71%) lower, and its barriers were up to 54% higher. In longer cells GaN's values moved by under 1%, and the energy and barrier of PbTiO₃'s 90° wall by 1.5 and 11%.", "series": ["Domain walls in Hf₀.₅Zr₀.₅O₂ (ordered, in planes that alternate along c), on its own relaxed lattice, changing the wall", "The 180° wall on (100), with the tetragonal pattern reversed and the polar layers shifted by half a cell, moving so that each oxygen stays within its own tetrahedron of cations, in crystals of the fluorite family on their own lattices, changing the crystal"], "lab_check": "No measured wall energy, barrier or binding energy was found for HfO₂ or ZrO₂, so these values are unchecked. Of the first twelve 180° walls calculated in Hf₀.₅Zr₀.₅O₂, the main method's lowest is the one that is locally Pbca, which is the one that has been imaged (PMC8814215). That is a weak test, since earlier calculations agree. A preprint's line scans find more La at two of HfO₂'s walls than in the domains (arXiv:2603.15041), and our mark, set beforehand, was that La paired with a vacancy binds by over 0.05 eV at more than half of the walls. It does so at four of the six that were calculated, one of them by only 0.07 eV, and the other two give no binding, since the vacancy hops. That too is weak, as it tests only a sign, and our rule for telling a hop was settled after those runs.", "doubts": ["Some of these results are doubtful; see the notes after them."], "wall_energy_mJ_per_m2": {"r²SCAN+rVV10": 739.8, "r²SCAN": 718.1, "PBEsol": 681.2, "LDA": 710.1, "HSE06": 696.5}, "barrier_to_one_step_mJ_per_m2": {"r²SCAN+rVV10": 393.7, "r²SCAN": 415.7, "PBEsol": 365.7, "HSE06": 391.7}, "frame": "The wall lies in the xy plane, with the domain A above it and B below, and a step moves it upwards, so that B grows. From the non-polar parent, A's cations are shifted against its anions towards +x, and B's towards −x, and at a 90° wall both towards +z as well. A row is a line of atoms along x.", "in_r²SCAN+rVV10": {"single_domain": {"lattice_Å": {"a": 5.251, "b": 5.039, "c": 5.063}, "change_of_polarisation_as_the_wall_passes_by_Berry_phases_µC_per_cm2": 107.8}, "expansion_across_the_wall_pm": -11, "offset_of_A's_cation_lattice_from_B's_along_x_and_y_pm": [57, 0], "rows_across_the_wall": {"columns": "element, height above the wall (Å), shift along x (Å) from the middle of its four cations in the cubic parent", "rows": ["O -7.9 0.009", "O -7.9 0.566", "O -5.2 0.017", "O -5.2 0.548", "O -2.6 -0.072", "O -2.6 0.259", "O 0.0 0.576", "O 0.0 -0.575", "O 2.6 -0.261", "O 2.6 0.072", "O 5.3 -0.547", "O 5.3 -0.017", "O 7.9 -0.565", "O 7.9 -0.009"]}, "bonds_and_charges": {"about": "An ion's neighbours are the counter-ions within 1.27 times the mean of its three shortest bonds.", "in_a_domain": {"O": {"least_and_most_Bader_charge": [-1.36, -1.34]}, "Hf": {"ions_by_number_of_neighbours": {"7": 2}, "shortest_mean_longest_bond_Å": [2.032, 2.144, 2.231], "least_and_most_Bader_charge": [2.73, 2.73]}, "Zr": {"ions_by_number_of_neighbours": {"7": 2}, "shortest_mean_longest_bond_Å": [2.032, 2.16, 2.248], "least_and_most_Bader_charge": [2.69, 2.69]}}, "within_2.9_Å_of_the_wall": {"O": {"least_and_most_Bader_charge": [-1.38, -1.32]}, "Hf": {"ions_by_number_of_neighbours": {"7": 2}, "shortest_mean_longest_bond_Å": [2.043, 2.14, 2.273], "least_and_most_Bader_charge": [2.73, 2.73]}, "Zr": {"ions_by_number_of_neighbours": {"7": 2}, "shortest_mean_longest_bond_Å": [2.021, 2.158, 2.349], "least_and_most_Bader_charge": [2.68, 2.68]}}, "the_same_at_the_top_of_the_step": {"Hf": {"ions_by_number_of_neighbours": {"7": 1, "8": 1}, "shortest_mean_longest_bond_Å": [2.041, 2.17, 2.384], "least_and_most_Bader_charge": [2.73, 2.75]}, "Zr": {"ions_by_number_of_neighbours": {"7": 1, "8": 1}, "shortest_mean_longest_bond_Å": [2.063, 2.184, 2.419], "least_and_most_Bader_charge": [2.7, 2.71]}, "O": {"least_and_most_Bader_charge": [-1.37, -1.34]}}}, "step": {"wall's_area_in_the_cell_Å2": 25.5, "images'_energies_meV": [0, 7, 41, 176, 307, 202, 422, 569, 626, 372, 187, 282, 285, 142, 44, 10, 0], "share_of_the_step's_dipole_by_formal_charges": [0.0, 0.0, 0.02, 0.05, 0.12, 0.1, 0.28, 0.36, 0.39, 0.63, 0.92, 0.89, 0.92, 0.96, 0.98, 0.98, 1.0], "furthest_move": "O, by 1.29 Å", "order": "The cell's 4 moving rows go one after another."}}, "in_r²SCAN": {"lattice_Å": {"a": 5.266, "b": 5.051, "c": 5.078}, "change_of_polarisation_as_the_wall_passes_by_Berry_phases_µC_per_cm2": 103.7}, "in_PBEsol": {"lattice_Å": {"a": 5.242, "b": 5.034, "c": 5.056}, "change_of_polarisation_as_the_wall_passes_by_Berry_phases_µC_per_cm2": 108.8}, "band_edges": {"about": "On the k-mesh, with the potentials lined up in the middles of the domains.", "r²SCAN+rVV10": {"gap_of_a_single_domain_eV": 4.508, "gap_of_the_cell_with_walls_eV": 3.986, "shifts_of_its_valence_and_conduction_edges_eV": [0.49, -0.04]}, "HSE06": {"gap_of_a_single_domain_eV": 5.621, "gap_of_the_cell_with_walls_eV": 5.085, "shifts_of_its_valence_and_conduction_edges_eV": [0.5, -0.03]}}, "structure_in_r²SCAN+rVV10": {"about": "The atoms within 5.5 Å of the plane where the domains were joined, in Å.", "cell": [[5.063, 0.0, 0.0], [0.0, 5.039, 0.0], [0.194, 0.001, 52.28]], "atoms": ["O 1.848 3.365 -4.624", "O 1.308 1.008 -5.297", "O 3.871 1.019 -5.166", "Hf 0.061 2.380 -4.056", "Zr 2.549 0.056 -3.741", "O 1.676 4.087 -2.132", "O 4.217 3.864 -2.900", "O 1.357 1.454 -2.654", "O 3.872 1.302 -2.659", "Hf 0.147 0.154 -1.348", "Zr 2.928 2.654 -1.384", "O 0.949 4.514 0.419", "O 3.574 4.389 -0.310", "O 2.100 1.870 0.285", "O 4.726 1.995 -0.445", "Hf 0.465 2.676 1.322", "Zr 2.747 0.135 1.359", "O 1.803 3.823 2.634", "O 4.318 3.976 2.629", "O 1.457 1.346 2.875", "O 3.998 1.571 2.105", "Hf 0.552 -0.137 4.031", "Zr 3.126 2.578 3.715", "O 1.805 3.540 5.141", "O 4.368 3.529 5.272", "O 3.828 0.847 4.598"]}, "notes_on_the_results": {"doubts": ["In r²SCAN+rVV10: The cell's two walls aren't alike, so the energy rests on their mean, while the step is one's.", "In r²SCAN+rVV10, 3 of the forms relaxed into a barred structure that lies lower, so this wall is only metastable."]}, "run_times": ["r²SCAN+rVV10 relaxation of the unit cell in our DFT code, with starts or steps proposed by the learned potential PET-MAD, and its Berry phases (12 atoms): 55 s on 8 vCPUs (AMD EPYC).", "r²SCAN+rVV10 relaxations and elastic bands of a clean wall in our DFT code, with starts or steps proposed by the learned potential PET-MAD and a rough term for long-range fields (120 atoms): 5,153 s on 16 vCPUs (AMD EPYC).", "search for a wall's forms by the learned potential PET-MAD, with a rough term for long-range fields, 2 runs (120 atoms): 481 to 1,193 s each on 16 vCPUs (AMD EPYC, Intel Xeon).", "r²SCAN+rVV10 relaxation of a clean wall in our DFT code, with starts or steps proposed by the learned potential PET-MAD, 6 runs (120 atoms): 198 to 359 s each on 16 vCPUs (AMD EPYC, Intel Xeon).", "search for a wall's paths by the learned potential PET-MAD, with a rough term for long-range fields (120 atoms): 2,421 s on 16 vCPUs (Intel Xeon).", "r²SCAN+rVV10 elastic band of a clean wall in our DFT code, with starts or steps proposed by the learned potential PET-MAD and a rough term for long-range fields (120 atoms): 5,024 s on 16 vCPUs (AMD EPYC 9755).", "r²SCAN+rVV10 single points in our DFT code, with a search for lower electronic states (120 atoms): 586 s on 16 vCPUs (AMD EPYC).", "LDA relaxation of the unit cell in our DFT code, with starts or steps proposed by the learned potential PET-MAD, and its Berry phases (12 atoms): 55 s on 8 vCPUs (AMD EPYC).", "LDA single points in our DFT code, with a search for lower electronic states (120 atoms): 220 s on 16 vCPUs (AMD EPYC).", "HSE06 relaxation of the unit cell in our DFT code, with starts or steps proposed by the learned potential PET-MAD (12 atoms): 60 s on 8 vCPUs (AMD EPYC).", "HSE06 single points in our DFT code, with a search for lower electronic states (120 atoms): 116 s on one H100.", "r²SCAN relaxation of the unit cell in our DFT code, with starts or steps proposed by the learned potential PET-MAD, and its Berry phases (12 atoms): 61 s on 8 vCPUs (AMD EPYC).", "r²SCAN relaxations and elastic bands of a clean wall in our DFT code, with starts or steps proposed by the learned potential PET-MAD and a rough term for long-range fields (120 atoms): 5,021 s on 16 vCPUs (AMD EPYC).", "r²SCAN relaxation of a clean wall in our DFT code, with starts or steps proposed by the learned potential PET-MAD, 2 runs (120 atoms): 151 to 382 s each on 16 vCPUs (AMD EPYC, Intel Xeon).", "r²SCAN elastic band of a clean wall in our DFT code, with starts or steps proposed by the learned potential PET-MAD and a rough term for long-range fields (120 atoms): 4,477 s on 16 vCPUs (Intel Xeon).", "r²SCAN single points in our DFT code, with a search for lower electronic states (120 atoms): 573 s on 16 vCPUs (AMD EPYC).", "PBEsol relaxation of the unit cell in our DFT code, with starts or steps proposed by the learned potential PET-MAD, and its Berry phases (12 atoms): 62 s on 8 vCPUs (AMD EPYC).", "PBEsol relaxations and elastic bands of a clean wall in our DFT code, with starts or steps proposed by the learned potential PET-MAD and a rough term for long-range fields (120 atoms): 6,499 s on 16 vCPUs (Intel Xeon).", "PBEsol relaxation of a clean wall in our DFT code, with starts or steps proposed by the learned potential PET-MAD, 2 runs (120 atoms): 116 to 117 s each on 16 vCPUs (AMD EPYC).", "PBEsol elastic band of a clean wall in our DFT code, with starts or steps proposed by the learned potential PET-MAD and a rough term for long-range fields (120 atoms): 1,252 s on 16 vCPUs (AMD EPYC).", "PBEsol single points in our DFT code, with a search for lower electronic states (120 atoms): 129 s on 16 vCPUs (AMD EPYC)."]}